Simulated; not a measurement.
{"formula": "Pr(HCO2)3", "space_group": "R3m", "property": "effective masses", "method": {"name": "r²SCAN without spin–orbit coupling or phonons, as the bare bands' conductivity masses, averaged over each edge's carriers at 300 K", "program": "Our DFT code and BoltzTraP2 26.3.1", "known_error": "We have no test with 4f electrons in the core, and in our tests against HSE06 with spin–orbit coupling, r²SCAN's mean masses were 8% off for the electrons of 12 semiconductors and 13% off for the holes of nine, which were mostly too light."}, "notes": ["A carrier's mass is the harmonic mean over directions.", "The distance to the next band is the least at one k-point, among the states within 0.1 eV of the edge.", "Real 4f levels, which are left out, can lie within the gap, and then take the place of a band edge.", "Values are capped at 50 mₑ. A heavier mass is only rough, and the interpolation's noise can make it far too light.", "Coordinates of k are in the reciprocal axes of the conventional cell.", "The remaining notes are on the crystal's structure and ground state.", "Pr is calculated as trivalent, with its 4f electrons held in the core, so their moment and levels are left out. Its PAW file is pslibrary's, regenerated with an added f projector that was set by agreement with VASP.", "Pr's filled 4f level can really lie above the anions' bands, and narrow the gap greatly.", "The gap in r²SCAN is usually too narrow, unless a real 4f level lies inside it."], "values": {"electron_mass_mₑ": 1.4, "electron_masses_by_direction_mₑ": {"in the ab plane": 1.3, "along c": 1.6}, "electron_density_of_states_mass_mₑ": 2.1, "effective_density_of_conduction_states_at_300_K_per_cm3": 7.8e+19, "conduction_bottom_at": "zone-boundary point k = (0, 1, 0.5)", "distance_to_the_next_conduction_band_eV": 0.0, "hole_mass_mₑ": 2.4, "hole_masses_by_direction_mₑ": {"in the ab plane": "over 50", "along c": 0.8}, "hole_density_of_states_mass_mₑ": 19, "effective_density_of_valence_states_at_300_K_per_cm3": 2e+21, "valence_top_at": "near k = (0.27, 0.46, 0.5)", "distance_to_the_next_valence_band_eV": 0.0}, "structure": {"cell": {"a": 10.645, "c": 4.115}, "sites": [["Pr", "3a", 0, 0, 0], ["H", "9b", 0.1613, 0.8387, 0.4599], ["C", "9b", 0.1803, 0.8197, 0.207], ["O", "9b", 0.1345, 0.8655, 0.9827], ["O", "9b", 0.2483, 0.7517, 0.1633]], "relaxed_in": "r²SCAN", "starting_structure": "a measured one from the Crystallography Open Database"}, "ground_state": {"method": "r²SCAN", "program": "our DFT code", "energy_above_hull_meV_per_atom": 120, "magnetic_order_without_4f_moments": "none"}, "notes_on_the_results": {"notes": ["Two bands meet at the conduction bottom.", "The valence band comes within 0.02 eV of its top at the zone-boundary point k = (0, 1, 0.5) too.", "Holes, whose edge lies at a point near k = (0.27, 0.46, 0.5): 110 mₑ in the ab plane and 0.80 along c, with a harmonic mean of 2.38. Their band comes within 0.02 eV of that edge at the zone-boundary point k = (0, 1, 0.5), where the gap counts as direct. Their density-of-states mass, with all bands and valleys, is 18.5 mₑ. At the edge's own wavevector, the next band lies 0.01 eV lower. Among the states within 0.1 eV of the edge, that vertical distance falls to zero."]}, "run_times": {"this_property": ["Our DFT code, r²SCAN single point with band energies, 2 runs (13 atoms, 112 k-points): 8 s (bands at 1 k-point) and 13 s (bands at 60 k-points) on 4 vCPUs (AMD EPYC).", "Our DFT code, r²SCAN single point with band energies, 4 runs (13 atoms, 112 k-points): from 9 s (bands at 256 k-points) to 12 s (bands at 320 k-points) on 16 vCPUs, summing to 42 s.", "BoltzTraP2, band interpolation and Boltzmann transport (13 atoms, 5 bands, 432 irreducible k-points): 5 s on 4 vCPUs (Intel Xeon).", "Together these used 13 vCPU-minutes."]}}